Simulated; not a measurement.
{"formula": "Rh6ZnGa5", "space_group": "Cmmm", "property": "optical response and colour of a metal", "method": {"name": "r²SCAN", "program": "dft", "known_error": "In our tests on 21 metals, its reflectance near 633 nm missed the measured one by 4 percentage points in the median, but by 19 to 28 in copper, TiN and AuAl₂, and in an earlier test by 38 in VN."}, "notes": ["The spectrum is that of independent particles, without local fields or spin–orbit coupling. The free electrons' damping isn't calculated, but taken as 0.1 eV. The transitions between bands are smeared by 0.1 eV, and their lifetimes, which would smooth peaks and dips, are left out.", "A reflectance is a flat surface's at normal incidence, and the colour is that of its mirror reflection in daylight. They and ε are means over polarisations. The film is free-standing and has that mean ε, and the sunlight is AM1.5G. The sphere is far smaller than the wavelength, and a value for a range is a mean over photon energy.", "The lowest plasmon is taken as the first energy at which ε₁ rises through zero with an ε₂ under 2, or under 5 if that zero is sharp. The strongest peak of energy loss can lie far higher. Over 8 eV ε₁ often grazes zero, so the plasmon can be many eV wide, and another zero could have counted. Its energy hasn't been tested against measurement."], "structure": {"cell": {"a": 4.234, "b": 12.709, "c": 5.996}, "sites": [["Rh", "4k", 0, 0, 0.2547], ["Rh", "8n", 0, 0.3315, 0.2506], ["Zn", "2b", 0.5, 0, 0], ["Ga", "2c", 0.5, 0, 0.5], ["Ga", "4i", 0, 0.1634, 0], ["Ga", "4j", 0, 0.1668, 0.5]], "relaxed_in": "r²SCAN", "starting_structure": "a calculated one from the Alexandria database"}, "values": {"unscreened_plasma_energy_of_free_electrons_eV": 4.8, "least_unscreened_plasma_energy_over_polarisations_eV": 4.73, "polarisation_of_plasmon_and_onset": "none, as they are those of the mean ε", "lowest_plasmon_eV": 19.5, "interband_onset_eV": null, "reflectance_percent": {"450 nm": 48, "550 nm": 47, "633 nm": 45, "650 nm": 46}, "permittivity_at_633_nm": {"ε1": 4.3, "ε2": 15}, "interband_ε2": {"0.5 eV": 11, "0.75 eV": 13, "1 eV": 19, "1.25 eV": 21, "1.5 eV": 19, "2 eV": 15, "3 eV": 13, "5 eV": 4.3}, "colour_CIELAB": {"L*": 74, "a*": -2, "b*": -1, "C*": 2}, "sunlight_absorbed_by_an_opaque_piece_percent": 48, "daylight_through_a_10_nm_film_percent": 27, "width_of_hyperbolic_range_eV": 0.0, "absorption_of_a_small_sphere_in_water_um2_per_um3": {"400 to 700 nm": 15, "700 to 1350 nm": 6.5}, "mean_interband_ε2_from_800_to_2500_nm": 17}, "ground_state": {"method": "r²SCAN", "program": "dft", "energy_above_hull_meV_per_atom": 0, "magnetic_order": "none"}, "notes_on_the_results": {"notes": ["The free electrons' plasma energy is 4.80 eV (4.9 along a, 4.7 along b and 4.8 along c). The mean ε₁ first rises through zero at 0.94 eV, but with an ε₂ of 20 that is too damped to count as a plasmon. The lowest zero that is sharp, or has little loss, is the plasmon at 19.50 eV.", "Up to 8 eV, the mean ε₂ of the transitions between bands has local peaks of 21 at 1.2 eV, 17 at 2.4 eV and 11 at 6.3 eV. It is already over 1 at 0.3 eV, the lowest energy that is looked at, so no onset is given. A clear window, in which it stays under 1 just above the plasmon, is looked for only where the plasmon lies under 5 eV.", "Between 0.5 and 5 eV, a small sphere of it in water absorbs with its most prominent peak at 4.52 eV, where its cross-section for each volume is 61 μm² per μm³ and ε is 0.00 + 5.7i. The sphere's plasmon needs ε₁ near −3.5 and a small ε₂.", "From 7.63 eV to 7.72 eV, ε₁ is negative for one polarisation and positive for another. But to count as hyperbolic it has to be larger in size than ε₂ in both, and no such range is 0.05 eV wide. Within that stretch it comes nearest at 7.68 eV, where ε is 0.18 + 9.6i along a, −0.17 + 9.5i along b and 0.21 + 10i along c."]}, "run_times": {"this_property": ["r²SCAN single point with independent-particle optics (12 atoms, 420 k-points, 210-point k-mesh for the optics, 173 bands, k·p interpolation between the k-points): 4.2 min on 4 vCPUs (Intel Xeon)."]}}